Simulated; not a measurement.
{"formula": "MgZn2P2", "space_group": "P-3m1", "property": "quasiparticle band gap", "method": {"name": "G₀W₀ from r²SCAN, without phonons or spin–orbit coupling, but for the values that name the coupling", "program": "dft", "known_error": "In our tests on 44 semiconductors without heavy atoms, none an oxide, G₀W₀ from r²SCAN missed the measured band gap by 0.15 eV on average, and was more often too wide."}, "notes": ["For the gap with spin–orbit coupling, each band edge is moved as the coupling moves it in r²SCAN.", "The DFT code gives the quasiparticle levels, and our own scripts extrapolate them in plane waves and k-points and interpolate them onto a denser mesh of k-points.", "Coordinates of k are in the reciprocal axes of the conventional cell."], "structure": {"cell": {"a": 3.922, "c": 6.484}, "sites": [["Mg", "1a", 0, 0, 0], ["Zn", "2d", "1/3", "2/3", 0.3675], ["P", "2d", "1/3", "2/3", 0.7562]], "relaxed_in": "r²SCAN", "starting_structure": "a calculated one, made by putting other elements into a structure from the Materials Project or the Crystallography Open Database and relaxing it with the learned potential PET-OMat"}, "values": {"band_gap_eV": 1.39, "gap_type": "indirect", "valence_top_at": "Γ", "conduction_bottom_at": "near k = (0.41, 0, 0.34)", "least_direct_gap_eV": 2.23, "least_direct_gap_at": "Γ", "numerical_error_eV": 0.08, "quasiparticle_weight_at_valence_top": 0.77, "quasiparticle_weight_at_conduction_bottom": 0.79, "gap_between_the_same_states_in_r²SCAN_eV": 0.94, "gap_between_the_same_states_with_bare_exchange_eV": 6.2, "band_gap_with_spin_orbit_eV": 1.38, "least_direct_gap_with_spin_orbit_eV": 2.22}, "ground_state": {"method": "r²SCAN", "program": "dft", "energy_above_hull_meV_per_atom": 0, "band_gap_eV": 0.93, "magnetic_order": "none"}, "notes_on_the_results": {"notes": ["On 243 k-points, with the screening and the empty bands cut off at 100 eV, G₀W₀'s gap is an unconverged 1.32 eV. Extrapolating the mesh, from 144 and 243 points, changes that by +0.01 eV. Extrapolating the basis, by runs with harder PAW files and cutoffs of up to 400 eV on a coarser mesh, and by a remainder that is fitted to higher cutoffs in small cells, changes it by +0.06 eV. An edge lies between the mesh's points, where the correction is interpolated. The numerical error is about ±0.08 eV, mostly from the basis.", "Spin–orbit coupling changes r²SCAN's gap by under 0.02 eV."]}, "run_times": {"this_property": ["G₀W₀@r²SCAN quasiparticle energies with their ground state, 5 runs (5 atoms): from 5 s (2×2×2 k-mesh, 218 bands, 100 eV screening cutoff) to 48 s (2×2×2 k-mesh, 1,599 bands, 400 eV screening cutoff) on 4 vCPUs (Intel Xeon), summing to 2.1 min.", "G₀W₀@r²SCAN quasiparticle energies with their ground state (5 atoms, 243 k-points, 218 bands, 100 eV screening cutoff): 15 s on 16 vCPUs (AMD EPYC).", "r²SCAN single point with band energies, 2 runs (5 atoms, 144 k-points): 7 s (bands at 2 k-points) and 10 s (bands at 48 k-points) on 4 vCPUs (Intel Xeon).", "r²SCAN+SOC single point with band energies (5 atoms, 144 k-points, with a search for the band edges over many further k-points): 5 s on 16 vCPUs (AMD EPYC).", "Together these used 15 vCPU-minutes."]}}